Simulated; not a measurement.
{"formula": "Ta4NbW5", "space_group": "P4/mmm", "property": "orbital make-up of the electronic states", "method": {"name": "r²SCAN, with Löwdin's projections of the states", "program": "our DFT code", "known_error": "In our tests on 61 crystals, our DFT code and VASP agreed within 0.05 eV on a centre and 1 point on a share nine times in ten, but another choice of orbitals often changes a share by 10 to 60% of itself, and typically moves a centre by 0.1 eV, or by 0.3 for an early metal's d and 0.7 for a metal's p."}, "notes": ["Our DFT code projects the states on free atoms' orbitals, made orthogonal by Löwdin's method, and our own script averages over energy, so counts and shares are approximate.", "A shell's centre is the mean energy of the middle 80% of its filled states, over all its element's atoms, and its marks are the means around their 10% and 90% points. Its count includes its share of the bonds, so a formally empty shell has one too.", "Energies are from the Fermi level, and states are counted down to −17 eV. A shell may have gaps between its marks, so its centre is a mean and needn't be a level. Weight in a distant band can pull a mark far out, and the centre too.", "Densities of states are of both spins, and are converged to about 5%, except beside narrow peaks and in dips. Those at the Fermi level are averaged over about 0.1 eV, so beside a steep edge they take in its tail.", "The rest of the states lies in shells that aren't named, such as most elements' outer s, or in no orbital, as between the atoms. Most metals' empty p shells aren't projected on, so their neighbours' counts and shares take in part of that weight.", "These states are calculated without spin–orbit coupling, which would split Ta 5d and W 5d."], "values": {"filled_shells": {"Ta 5d": {"electrons_per_atom": 4.0, "centre_eV": -2.12, "lower_mark_eV": -4.3, "upper_mark_eV": -0.5}, "Nb 4d": {"electrons_per_atom": 4.3, "centre_eV": -2.08, "lower_mark_eV": -4.2, "upper_mark_eV": -0.5}, "W 5d": {"electrons_per_atom": 5.0, "centre_eV": -2.0, "lower_mark_eV": -4.1, "upper_mark_eV": -0.5}}, "states_at_the_fermi_level_per_eV_per_atom": 0.74, "mean_states_per_eV_per_atom_in_ranges_from_the_fermi_level": {"−1.5 to 0 eV": 1.29, "−0.3 to 0 eV": 0.95, "0 to 0.3 eV": 0.53, "0 to 1.5 eV": 0.39}, "shares_at_the_fermi_level_percent": {"W 5d": 51, "Ta 5d": 27, "Nb 4d": 7, "the rest": 15}, "states_at_the_fermi_level_per_eV_per_atom_of_its_element": {"Ta 5d": 0.5, "Nb 4d": 0.5, "W 5d": 0.76}}, "structure": {"cell": {"a": 3.224, "c": 16.174}, "sites": [["Ta", "2g", 0, 0, 0.2002], ["Ta", "2g", 0, 0, 0.4], ["Nb", "1a", 0, 0, 0], ["W", "1d", 0.5, 0.5, 0.5], ["W", "2h", 0.5, 0.5, 0.0998], ["W", "2h", 0.5, 0.5, 0.3]], "relaxed_in": "r²SCAN", "starting_structure": "a calculated one from the Alexandria database"}, "ground_state": {"method": "r²SCAN", "program": "our DFT code", "energy_above_hull_meV_per_atom": 16, "magnetic_order": "none"}, "notes_on_the_results": {"notes": ["Within 1.5 eV of the Fermi level the density of states, per eV and atom and averaged over about 0.1 eV, is highest (1.74) at −0.75 eV. It stays above half of that from −2.33 to −0.08 eV, which reaches beyond those 1.5 eV. Within 1.5 eV of the Fermi level it is lowest (0.27) at the upper end of that range."]}, "run_times": {"this_property": ["Our DFT code, r²SCAN single point with density of states (10 atoms, 363 k-points, 1,600-point k-mesh for the density of states): 12 s on 16 vCPUs (AMD EPYC)."]}}